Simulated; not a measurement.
{"formula": "K2SiH6", "space_group": "Fm-3m", "property": "band gap", "method": {"name": "HSE06, without phonons or spin–orbit coupling, but for the values that name the coupling", "program": "dft", "known_error": "In our tests on 150 semiconductors to which it gave 1 to 4 eV, HSE06 missed the measured gap by 0.3 eV on average, and was up to about 1 eV too narrow in ionic ones."}, "structure": {"cell": {"a": 7.755}, "sites": [["K", "8c", 0.25, 0.25, 0.25], ["Si", "4a", 0, 0, 0], ["H", "24e", 0.2068, 0, 0]], "relaxed_in": "r²SCAN", "starting_structure": "a calculated one, made by putting other elements into a structure from the Materials Project or the Crystallography Open Database and relaxing it with the learned potential PET-OMat"}, "values": {"band_gap_eV": 3.11, "gap_type": "indirect", "valence_top_at": "X", "conduction_bottom_at": "Γ", "least_direct_gap_eV": 3.57, "least_direct_gap_at": "Γ", "band_gap_with_spin_orbit_eV": 3.11}, "ground_state": {"method": "r²SCAN", "program": "dft", "energy_above_hull_meV_per_atom": 0, "band_gap_eV": 2.53, "magnetic_order": "none"}, "notes_on_the_results": {"notes": ["Spin–orbit coupling doesn't change the gap in r²SCAN on this structure, and so is taken not to change HSE06's."]}, "run_times": {"this_property": ["HSE06 single point with band energies (9 atoms, 5×5×5 k-mesh, bands at 2 k-points): 4 s on 16 vCPUs (AMD EPYC).", "r²SCAN+SOC single point with band energies (9 atoms, 5×5×5 k-mesh, with a search for the band edges over many further k-points): 4 s on 16 vCPUs (AMD EPYC).", "Together these used 2.1 vCPU-minutes.", "Of these, the runs added for a study of the band edges with spin–orbit coupling (methods run: r²SCAN+SOC) used 64 vCPU-seconds.", "A calculation may also rest on runs that weren't added for it."]}}